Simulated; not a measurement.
{"formula": "Ca6EuO(PO4)4", "space_group": "R-3m", "property": "Mössbauer parameters", "of": {"nucleus": "151Eu"}, "method": {"name": "r²SCAN", "program": "dft", "known_error": "In our tests its isomer shifts missed 26 measured ones by 1.3 mm/s on average, of a range of 14."}, "notes": ["The parameters are for atoms at rest. Velocities are for the γ ray of 21.54 keV. The coupling is eQVzz, for the ground level's tabulated quadrupole moment Q of +903 mb (Stone, IAEA, INDC(NDS)-0833, 2021).", "The isomer shift is against EuF₃, from the density at the nucleus by a straight line that is fitted to the measured shifts of 26 sites. It spreads the shifts of Eu(II) about half as widely again as they are measured. For Eu(III) it has held only in oxides and a fluoride. Beside Cl and Br, r²SCAN left that ion partly divalent, and its shift 4 mm/s too low. We haven't compared this nucleus's calculated couplings with measured ones.", "Spin–orbit coupling is left out, which can move the gradients at and beside Eu. In our tests it moved some heavy elements' by next to nothing, and Bi's in Bi₂Se₃ by over half.", "The gradients are those of the magnetic state, whose order, uneven filling of the orbitals or slight distortion can give a site a gradient or an asymmetry that the structure's symmetry forbids.", "The remaining notes are on the crystal's structure and ground state.", "r²SCAN can make the volume of a compound of divalent Eu 5% too small.", "r²SCAN puts europium's filled 4f states too high, so the real gap may be much wider than r²SCAN's.", "r²SCAN can choose the wrong magnetic order, or give one to a crystal that really has none."], "caution": "The crystal's structure or ground state is in some doubt; see the notes after the results.", "values": {"sites": {"Eu": {"isomer_shift_mm_per_s": -16.6, "quadrupole_coupling_mm_per_s": 18.94, "Vzz_1e21_V_per_m2": 15.1, "asymmetry": 0, "Vzz_axis": "along c"}}}, "structure": {"cell": {"a": 7.045, "c": 24.989}, "sites": [["Ca", "18h", 0.1556, 0.8444, 0.4358], ["Eu", "3a", 0, 0, 0], ["P", "6c", 0, 0, 0.1321], ["P", "6c", 0, 0, 0.3178], ["O", "3b", 0, 0, 0.5], ["O", "6c", 0, 0, 0.1941], ["O", "6c", 0, 0, 0.3799], ["O", "18h", 0.1186, 0.8814, 0.7039], ["O", "18h", 0.1191, 0.8809, 0.1131]], "relaxed_in": "r²SCAN", "starting_structure": "a guess, made by putting other elements into another crystal's structure, and relaxing or resizing it with learned potentials"}, "ground_state": {"method": "r²SCAN", "program": "dft", "energy_above_hull_meV_per_atom": 5, "magnetic_order": "ferromagnetic", "kind_of_order_is_decided_in_this_method": false}, "notes_on_the_results": {"notes": ["No hyperfine field is given, since in our tests at Eu and Gd its contact part was 3 to 8 times the whole measured field.", "The remaining notes are on the crystal's structure and ground state.", "The magnetic order is undecided, since the lowest states are too close to rank with confidence. The spins lie 7.0 Å or more apart and hardly couple, so they would be paramagnetic at all but the lowest temperatures.", "The gap depends on the order: in r²SCAN and on the same k-points, another state, with opposed spins and no net moment, has a gap that is 0.06 eV wider."]}, "run_times": {"this_property": ["r²SCAN single point with electric field gradients (28 atoms, 128 k-points, spin-polarised): 57 s on 16 vCPUs (Intel Xeon)."]}}